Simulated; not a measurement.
{"formula": "CrNi3Rh2", "space_group": "C2/m", "property": "magnetic ground state among collinear orders", "method": {"name": "r²SCAN", "program": "dft", "known_error": "On metals of V to Ni other than oxides and halides in our tests, it told rightly whether a magnet has a net moment or is an antiferromagnet in 82 of 96, made strong magnets' net moments 14% too large on average, and gave moments to 13 of 22 that have no magnetic order. Its competing phases and elements may have used any of our builds. Put on one zero, their energies agreed within 0.13 meV per atom in nine of ten, but about one magnetic run in fifty ended in another state."}, "notes": ["The moments are spins alone, and a site's is that within a sphere whose radius is about 0.4 of its atom's shortest bond.", "A label such as Ni1 counts that element's sites, in the structure's order.", "Moments that are too large can reverse the polarisation's sign, as they do in iron.", "r²SCAN puts the magnetic metals Cr, Fe and Co too low in energy beside many of their compounds, so one that has been made can seem unstable, most of all where that element is among its competing phases.", "In our tests r²SCAN made most magnetic metals' net moments too large, a few by over half. A weak moment can be several times too large, and even a large one may not be real."], "caution": "Some of these results are doubtful; see the notes after them.", "values": {"magnetic_order": "ferrimagnetic", "kind_of_order_is_decided_in_this_method": true, "net_moment_μB_per_formula_unit": 2.99, "magnetisation_T": 0.48, "site_moments_μB": {"Cr": [2.52, -2.62], "Ni1": [0.67, 0.63], "Ni2": [0.8, 0.72], "Ni3": [0.82, 0.79], "Rh1": 0.5, "Rh2": [0.57, 0.52]}, "spin_polarisation_at_fermi_level_percent": -34, "list_of_orders": [{"order": "the ground state's order (spins opposed in none of the Ni3–Ni3 pairs at 2.53 Å, half of the Cr–Ni3 pairs at 2.56 Å and none of the Ni3–Ni3 pairs at 3.69 Å)", "energy_meV_per_magnetic_atom": -40}, {"order": "parallel spins on Cr with Ni1, Ni2, Ni3, Rh1 and Rh2 opposed", "energy_meV_per_magnetic_atom": -18.7}, {"order": "parallel spins on Cr with Ni1, Ni3 and Rh2 opposed", "energy_meV_per_magnetic_atom": -14.5}, {"order": "spins opposed in all of the Ni3–Ni3 pairs at 2.53 Å, all of the Cr–Ni3 pairs at 2.56 Å and none of the Ni3–Ni3 pairs at 3.69 Å (0.4 μB on Ni)", "energy_meV_per_magnetic_atom": -8.6}, {"order": "parallel spins", "energy_meV_per_magnetic_atom": 0}]}, "structure": {"cell": {"a": 9.392, "b": 2.642, "c": 12.193, "beta": 105.41}, "sites": [["Cr", "4i", 0.1424, 0, 0.2655], ["Ni", "4i", 0.1435, 0, 0.7657], ["Ni", "4i", 0.196, 0, 0.5662], ["Ni", "4i", 0.1995, 0, 0.071], ["Rh", "4i", 0.4776, 0, 0.6026], ["Rh", "4i", 0.4759, 0, 0.1]], "relaxed_in": "r²SCAN", "starting_structure": "a calculated one from the Alexandria database"}, "ground_state": {"method": "r²SCAN", "program": "dft", "energy_above_hull_meV_per_atom": 106}, "notes_on_the_results": {"notes": ["By their coarse meshes of k-points, the list's energies can be several meV off.", "The polarisation is averaged over about 0.1 eV, and is negative since it favours the minority spin.", "Spins are parallel out to 2.50 Å, and opposed in half of the Cr–Ni1 pairs at 2.52 Å and in none of the Ni3–Ni3 pairs at 2.55 Å.", "This is the lowest state found from 27 collinear starts. The list's distances and energies, per Cr or Ni atom, are from rougher runs with fewer k-points, on the structure relaxed from parallel spins. With the two compared states relaxed and with the full k-points, this state lies 26 meV per Cr or Ni atom below the state whose large Cr spins are parallel. The list leaves out further states.", "In its magnetic order, a distortion shifts atoms by up to 0.03 Å, which is averaged out in the structure that is given."]}}